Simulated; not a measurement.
{"formula": "Mg6Bi2AsN", "space_group": "Fm-3m", "property": "Seebeck coefficient against doping and temperature", "of": {"carriers": "electrons"}, "method": {"name": "Boltzmann equation at a constant relaxation time, on r²SCAN's bands with spin–orbit coupling", "program": "The DFT code and BoltzTraP2 26.3.1", "known_error": "In our tests on 18 doped crystals with gaps under 1 eV in r²SCAN, it missed 76 measured coefficients by 24 μV/K in the median, and nine in ten by under 100."}, "notes": ["BoltzTraP2 interpolated the bands from 51 k-points that symmetry leaves distinct, and misses further points near the edges by about 1 meV.", "The undoped values hang on the gap, and the coefficient above all on the assumption that electrons and holes have the same relaxation time. At 300 K they hold only for a perfect crystal, since a real one's defects can outnumber so few carriers.", "Each mass is that of one parabolic band with as many electrons and the same conductivity or Seebeck coefficient. Those are of the electrons alone, and count the undoped crystal's own among them.", "While one sign of carrier conducts, the coefficient depends on how the relaxation time changes with energy, and not on its length. The second set of values has scattering in proportion to the density of states, which in doped crystals missed measurements by more, nearly always falling short, and sometimes had the wrong sign.", "Doping only moves the Fermi level in the static crystal's bands, which is crude at 10²¹ per cm³. Phonon drag and polarons are left out, and whether the crystal can be so doped or so heated isn't calculated.", "The remaining notes are on the crystal's structure and ground state.", "The ground state's two gaps alone don't show whether spin–orbit coupling has inverted the bands.", "Without spin–orbit coupling, the gap in r²SCAN of a compound of Pb, Bi or Po can be far wider than the real one, as it is in PbTe and Bi₂Te₃.", "With spin–orbit coupling a gap in r²SCAN is usually too narrow, unless the bands are inverted, so it needn't be nearer the real one than the gap without."], "caution": "Some of these results are doubtful; see the notes after them.", "structure": {"cell": {"a": 9.37}, "sites": [["Mg", "24e", 0.273, 0, 0], ["Bi", "8c", 0.25, 0.25, 0.25], ["As", "4a", 0, 0, 0], ["N", "4b", 0.5, 0.5, 0.5]], "relaxed_in": "r²SCAN", "starting_structure": "a calculated one from the Alexandria database"}, "values": {"net_doping_per_cm3": [1e+18, 1e+19, 1e+20, 1e+21], "seebeck_coefficient_microvolt_per_K": {"300 K": [-114, -49, -85, null], "600 K": [-221, -147, -144, null], "900 K": [-206, -248, -190, null]}, "seebeck_coefficient_with_scattering_by_density_of_states_microvolt_per_K": {"300 K": [-46, 29, -13, null], "600 K": [-118, 9, 24, null], "900 K": [-143, -44, 29, null]}, "conductivity_over_relaxation_time_1e18_per_ohm_m_s": {"300 K": [0.49, 2.3, 12, null], "600 K": [0.35, 2.0, 12, null], "900 K": [0.52, 1.7, 12, null]}, "undoped_seebeck_coefficient_microvolt_per_K": {"300 K": -372, "600 K": -182, "900 K": -150}, "undoped_seebeck_coefficient_with_scattering_by_density_of_states_microvolt_per_K": {"300 K": -526, "600 K": -247, "900 K": -163}, "undoped_conductivity_over_relaxation_time_1e18_per_ohm_m_s": {"300 K": 0.0014, "600 K": 0.085, "900 K": 0.44}, "undoped_carriers_of_each_sign_per_cm3": {"300 K": 1900000000000000.0, "600 K": 1.8e+17, "900 K": 1.6e+18}, "fermi_level_above_the_conduction_band_bottom_eV": {"300 K": [0.08, 0.24, 0.41, null], "600 K": [0.03, 0.19, 0.39, null], "900 K": [-0.02, 0.12, 0.34, null]}, "conductivity_mass_in_electron_masses": {"300 K": [0.058, 0.12, 0.23, null], "600 K": [0.082, 0.14, 0.24, null], "900 K": [0.14, 0.17, 0.24, null]}, "seebeck_mass_in_electron_masses": {"300 K": [0.042, 0.076, 0.64, null], "600 K": [0.062, 0.14, 0.62, null], "900 K": [0.16, 0.24, 0.63, null]}, "highest_power_factor_over_relaxation_time_1e10_W_per_m_K2_s": {"300 K": 9.4, "600 K": 31, "900 K": 58}, "doping_at_that_power_factor_per_cm3": {"300 K": 2e+20, "600 K": 3e+20, "900 K": 3e+20}, "seebeck_coefficient_at_that_power_factor_microvolt_per_K": {"300 K": -70, "600 K": -102, "900 K": -133}, "with_a_coefficient_of_at_least_100_microvolt_per_K": {"highest_power_factor_over_relaxation_time_1e10_W_per_m_K2_s": {"300 K": 0.64}, "doping_at_that_power_factor_per_cm3": {"300 K": 7e+17}, "seebeck_coefficient_at_that_power_factor_microvolt_per_K": {"300 K": -133}}, "gap_of_these_bands_eV": 0.33}, "ground_state": {"method": "r²SCAN", "program": "dft", "energy_above_hull_meV_per_atom": 65, "magnetic_order": "none"}, "notes_on_the_results": {"notes": ["The undoped crystal's own electrons and holes change the coefficient by 10 μV/K or more up to 10¹⁸ per cm³ at 900 K, and the second set's often at heavier doping and lower temperature too. Those values hang on the gap, and on giving electrons and holes the same relaxation time. r²SCAN usually makes a gap too narrow. HSE06 gives these bands a gap of 0.39 eV.", "The bands have a gap of 0.33 eV, against a gap of 0.70 eV without spin–orbit coupling.", "Within 0.3 eV of their bottom, the conduction bands have minima at Γ (one valley).", "A null Seebeck coefficient at one doping is where the Fermi level would lie over 0.5 eV beyond the gap, which wasn't calculated.", "The highest power factor is sought among the dopings of 10¹⁷ to 10²¹ per cm³ that give the coefficient the carriers' own sign, and leave the Fermi level within 0.5 eV of the gap. At 600 and 900 K it is still rising at one of those limits. At 300 K its coefficient is under 100 μV/K in size, so the carriers' own conduction of heat would leave a poor thermoelectric."]}, "run_times": {"this_property": ["r²SCAN+SOC single point with band energies, 3 runs (10 atoms, 5×5×5 k-mesh): from 8 s (bands at 40 k-points) to 14 s (bands at 16 k-points) on 16 vCPUs, summing to 33 s.", "r²SCAN+SOC single point with band energies (10 atoms, 5×5×5 k-mesh, bands at 2 k-points): 16 s on 4 vCPUs (Intel Xeon).", "BoltzTraP2, band interpolation and Boltzmann transport (10 atoms, 6 bands, 51 irreducible k-points): 4 s on 4 vCPUs (Intel Xeon).", "BoltzTraP2, band interpolation and search for valleys (10 atoms, 6 bands, 51 irreducible k-points): 7 s on 4 vCPUs (Intel Xeon).", "Together these used 11 vCPU-minutes."]}}